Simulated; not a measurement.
{"formula": "LiAu6In", "space_group": "P-6m2", "property": "Bader charges", "method": {"name": "r²SCAN, with Bader's analysis of the density", "program": "our DFT code", "known_error": "In our tests on over 100 crystals, our DFT code's and VASP's mean charges of an element differed by 0.01 e in the median, and by about 0.3 e at most, in perchlorates, where our DFT code's match a calculation with all the electrons."}, "notes": ["A Bader charge is not an oxidation state: in a salt it's usually smaller, and in an alloy it also counts how the atoms share the space.", "Our own script averages the atoms' charges, and gives any maximum of the density on a bond between two like atoms of a non-metal or metalloid to those atoms.", "Electrons between the atoms, as in an electride, count as an atom's unless the density has a maximum there.", "The values leave out spin–orbit coupling."], "structure": {"cell": {"a": 5.805, "c": 4.787}, "sites": [["Li", "1a", 0, 0, 0], ["Au", "3j", 0.5008, 0.4992, 0], ["Au", "3k", 0.8361, 0.1639, 0.5], ["In", "1d", "1/3", "2/3", 0.5]], "relaxed_in": "r²SCAN", "starting_structure": "a calculated one from the Alexandria database"}, "values": {"mean_charges_e": {"Li": 0.89, "Au": -0.31, "In": 0.99}, "mean_basin_volumes_Å3": {"Li": 3.5, "Au": 20.3, "In": 14.5}}, "ground_state": {"method": "r²SCAN", "program": "our DFT code", "energy_above_hull_meV_per_atom": 5, "magnetic_order": "none"}, "run_times": {"this_property": ["Our DFT code, r²SCAN single point with Bader charges (8 atoms, 810 k-points): 38 s on 4 vCPUs (Intel Xeon)."]}}